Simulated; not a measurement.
{"material": "amorphous Sc₀.₇B₀.₃O₁.₅ on 4H-SiC", "family": "amorphous insulators on GaN and silicon carbide", "design": {"channel": "4H-SiC", "host": "Sc", "guest": "B", "share": 0.3, "nitrogen": 0}, "what": "one cell of amorphous Sc₀.₇B₀.₃O₁.₅", "formula": "Sc32B14O69", "method": "Quenched from the melt with the learned potential PET-MAD, which also gave the vibrations, and relaxed with its cell in r²SCAN (our DFT code). The gap with vibrations is from one snapshot, so its difference from the gap at rest is noisy. A gap is at Γ. It passes over one filled level for every 20 anions, and up to as many empty ones that are spread over fewer than ten atoms. The optical permittivity is from r²SCAN in VASP.", "check_against_measurements": {"summary": "Barriers for holes were compared with 18 photoemission values from three groups, mostly of simple oxides on GaN. A change of insulator within one group's values was 0.63 eV off, against 1.03 eV for predicting no change, but among the metal oxides alone it was hardly better than predicting no change. Barriers for electrons failed the same check (1.6 eV off, no better than no change), and oxynitrides, the interface's own dipole and the other properties are unchecked.", "properties": {"barrier for holes": {"bar": "missed, with an error in a change of 0.63 eV, where 0.5 was allowed and predicting no change gives 1.03", "least_change_taken_as_resolved": "0.65 eV"}}, "failed": {"barrier for electrons": "an error in a change of 1.63 eV, against a bar of 0.50 and 1.60 for predicting no change"}}, "known_limit": "Against 12 measured cases on GaN and SiC, ten of this method's conduction edges were within about 0.8 eV, as often high as low. MgO's was about 3 eV too low, and that of an oxide of Al and Ti 1.5 eV too high. So a change in the barrier for electrons between insulators was no better than predicting none.", "caveats": ["By our own rule, a cell is partly crystallised if its cations' strongest Bragg peak is over half a perfect crystal's. Glassy ones have 0.15 to 0.4 of it, and some lie between.", "The hybrid's gaps of these glasses can miss those of real films by about 2 eV either way. Silica's is 9.9 eV against a measured 8.9 (Afanas'ev and Stesmans, 2000), and MgO's barriers on GaN are 2.3 eV for holes and 0.1 for electrons, against a measured 1.2 and 2.8 (Supardan and colleagues, 2019)."], "quench_ps": 13.8, "partly_crystallised": false, "density_g_cm3": 2.844, "optical_permittivity_zz": 3.256, "gap_ev": {"r2scan": 4.555, "hse06": 5.768, "dielectric_dependent_pbe0": 7.087, "dielectric_dependent_pbe0_with_vibrations": 6.45}, "cations": {"B": {"anions_around": 3.0, "median_bond_angstrom": 1.373}, "Sc": {"anions_around": 5.844, "median_bond_angstrom": 2.115}}, "largest_force_left_ev_angstrom": 0.044, "structure_from_learned_potential": {"lattice_angstrom": [[11.652, 0.0, 0.0], [0.0, 11.652, 0.0], [0.0, 0.0, 11.652]], "sites_fractional": [["O", 0.1651, 0.4233, 0.7025], ["O", 0.1444, 0.5735, 0.8859], ["O", 0.1982, 0.722, 0.6533], ["O", 0.1377, 0.8938, 0.9542], ["Sc", 0.241, 0.5877, 0.742], ["Sc", 0.8802, 0.78, 0.4256], ["B", 0.363, 0.9788, 0.3022], ["Sc", 0.7888, 0.4762, 0.358], ["O", 0.9127, 0.441, 0.5163], ["Sc", 0.0868, 0.8465, 0.5941], ["O", 0.1774, 0.8076, 0.1712], ["Sc", 0.955, 0.0699, 0.4898], ["Sc", 0.1931, 0.0475, 0.9058], ["O", 0.9337, 0.7412, 0.5817], ["B", 0.7701, 0.6951, 0.8318], ["Sc", 0.6617, 0.2481, 0.02], ["B", 0.2944, 0.8206, 0.1806], ["O", 0.0858, 0.4399, 0.0214], ["O", 0.43, 0.2941, 0.6681], ["B", 0.8222, 0.0852, 0.0655], ["O", 0.8519, 0.0192, 0.9731], ["B", 0.5158, 0.2163, 0.6769], ["O", 0.0083, 0.2352, 0.5103], ["Sc", 0.5017, 0.4841, 0.88], ["O", 0.3149, 0.4995, 0.2904], ["O", 0.4872, 0.846, 0.608], ["Sc", 0.9722, 0.8736, 0.9397], ["Sc", 0.7442, 0.1481, 0.2884], ["O", 0.9238, 0.4249, 0.263], ["O", 0.2498, 0.9003, 0.5392], ["O", 0.0195, 0.9098, 0.4237], ["O", 0.7882, 0.2949, 0.3791], ["O", 0.8583, 0.0347, 0.7375], ["Sc", 0.0044, 0.371, 0.6417], ["O", 0.7773, 0.1107, 0.5356], ["O", 0.7918, 0.913, 0.5088], ["O", 0.7492, 0.6952, 0.7155], ["O", 0.393, 0.0495, 0.2167], ["O", 0.0394, 0.0166, 0.6299], ["Sc", 0.7734, 0.3036, 0.5467], ["Sc", 0.0418, 0.8811, 0.2488], ["Sc", 0.338, 0.4335, 0.1215], ["O", 0.0302, 0.0744, 0.8337], ["Sc", 0.8182, 0.8572, 0.6891], ["O", 0.6541, 0.9353, 0.7033], ["O", 0.5202, 0.1208, 0.7435], ["O", 0.4956, 0.4016, 0.162], ["O", 0.2935, 0.0959, 0.5854], ["Sc", 0.8921, 0.1801, 0.8712], ["O", 0.2457, 0.1751, 0.7719], ["Sc", 0.6955, 0.5657, 0.0557], ["Sc", 0.2994, 0.3409, 0.7752], ["Sc", 0.8318, 0.582, 0.5926], ["O", 0.3618, 0.3909, 0.936], ["O", 0.5184, 0.1682, 0.0086], ["O", 0.2554, 0.9779, 0.7498], ["O", 0.3536, 0.7864, 0.0848], ["O", 0.9134, 0.5035, 0.7376], ["Sc", 0.9133, 0.6906, 0.1328], ["B", 0.6042, 0.3852, 0.1984], ["O", 0.8556, 0.2816, 0.7047], ["Sc", 0.7683, 0.4047, 0.8169], ["O", 0.9048, 0.3563, 0.9194], ["Sc", 0.2001, 0.7387, 0.9882], ["O", 0.3544, 0.0266, 0.9638], ["O", 0.6712, 0.0269, 0.3819], ["O", 0.6732, 0.4797, 0.2215], ["O", 0.5799, 0.9032, 0.9994], ["Sc", 0.7037, 0.1073, 0.7072], ["O", 0.9857, 0.8778, 0.7593], ["O", 0.796, 0.634, 0.4278], ["O", 0.9279, 0.8708, 0.1164], ["Sc", 0.7362, 0.8799, 0.0506], ["B", 0.1629, 0.2312, 0.134], ["O", 0.2673, 0.2834, 0.16], ["O", 0.617, 0.4548, 0.7548], ["B", 0.1628, 0.5209, 0.9921], ["O", 0.4386, 0.4829, 0.4663], ["O", 0.8488, 0.201, 0.0636], ["O", 0.6919, 0.4572, 0.5344], ["O", 0.6545, 0.4098, 0.9699], ["Sc", 0.3335, 0.8328, 0.6934], ["B", 0.2968, 0.0026, 0.51], ["Sc", 0.5072, 0.0324, 0.9015], ["B", 0.7365, 0.0131, 0.4742], ["B", 0.9838, 0.0063, 0.7397], ["B", 0.2638, 0.0843, 0.6982], ["O", 0.6505, 0.2753, 0.1968], ["O", 0.3196, 0.7264, 0.8532], ["O", 0.8741, 0.5292, 0.0707], ["Sc", 0.9611, 0.5392, 0.909], ["B", 0.3778, 0.4918, 0.3775], ["O", 0.7432, 0.7219, 0.1179], ["O", 0.064, 0.2606, 0.1889], ["Sc", 0.5306, 0.4351, 0.6119], ["O", 0.7784, 0.594, 0.8906], ["O", 0.0058, 0.7031, 0.9826], ["O", 0.3498, 0.0257, 0.409], ["O", 0.4831, 0.8781, 0.8024], ["O", 0.2417, 0.5693, 0.0623], ["B", 0.5456, 0.8844, 0.6983], ["Sc", 0.9728, 0.2828, 0.3483], ["O", 0.6157, 0.2473, 0.6182], ["O", 0.5435, 0.6241, 0.9712], ["O", 0.174, 0.1468, 0.0522], ["Sc", 0.9469, 0.3683, 0.0997], ["O", 0.9149, 0.117, 0.3239], ["O", 0.9725, 0.7327, 0.2869], ["Sc", 0.3676, 0.1454, 0.0891], ["Sc", 0.4649, 0.7751, 0.9533], ["O", 0.3392, 0.8643, 0.2807], ["O", 0.7184, 0.1953, 0.8602], ["O", 0.395, 0.5061, 0.7327], ["O", 0.794, 0.8019, 0.8812], ["O", 0.744, 0.0433, 0.1413]]}, "structure_after_r2scan": {"lattice_angstrom": [[11.54, 0.151, 0.08], [0.151, 11.482, -0.391], [0.08, -0.391, 11.887]], "sites_fractional": [["O", 0.1633, 0.4161, 0.701], ["O", 0.1493, 0.561, 0.8916], ["O", 0.2029, 0.7185, 0.6502], ["O", 0.1353, 0.892, 0.9514], ["Sc", 0.2365, 0.5888, 0.7442], ["Sc", 0.8762, 0.7727, 0.4339], ["B", 0.3568, 0.9847, 0.3088], ["Sc", 0.776, 0.4667, 0.3671], ["O", 0.8977, 0.4295, 0.5283], ["Sc", 0.0934, 0.8459, 0.5926], ["O", 0.1495, 0.8204, 0.1685], ["Sc", 0.9691, 0.0706, 0.4945], ["Sc", 0.1972, 0.0404, 0.9077], ["O", 0.9429, 0.7387, 0.5856], ["B", 0.7734, 0.6958, 0.8366], ["Sc", 0.644, 0.2649, 0.023], ["B", 0.2665, 0.8328, 0.1815], ["O", 0.0854, 0.436, 0.0227], ["O", 0.4241, 0.2911, 0.6577], ["B", 0.8193, 0.0966, 0.0593], ["O", 0.8526, 0.0257, 0.9681], ["B", 0.5109, 0.2119, 0.6714], ["O", 0.0254, 0.2335, 0.5002], ["Sc", 0.5037, 0.4979, 0.8665], ["O", 0.3568, 0.5118, 0.274], ["O", 0.502, 0.8389, 0.6071], ["Sc", 0.9693, 0.8745, 0.9401], ["Sc", 0.7517, 0.1369, 0.2882], ["O", 0.9174, 0.415, 0.2689], ["O", 0.2615, 0.8948, 0.5381], ["O", 0.0189, 0.9032, 0.4353], ["O", 0.8049, 0.2745, 0.3811], ["O", 0.8597, 0.0379, 0.7419], ["Sc", 0.0034, 0.3604, 0.6425], ["O", 0.7897, 0.1019, 0.5358], ["O", 0.778, 0.8987, 0.5235], ["O", 0.7556, 0.6939, 0.7219], ["O", 0.4024, 0.0476, 0.2286], ["O", 0.0419, 0.0193, 0.6353], ["Sc", 0.7651, 0.2977, 0.5438], ["Sc", 0.0125, 0.9067, 0.2551], ["Sc", 0.3548, 0.4359, 0.1059], ["O", 0.0349, 0.0811, 0.8359], ["Sc", 0.8208, 0.8588, 0.6971], ["O", 0.6537, 0.9384, 0.7224], ["O", 0.5149, 0.1248, 0.7427], ["O", 0.5213, 0.3955, 0.1271], ["O", 0.2941, 0.094, 0.5975], ["Sc", 0.8894, 0.1824, 0.8747], ["O", 0.2532, 0.173, 0.7868], ["Sc", 0.684, 0.573, 0.0571], ["Sc", 0.2992, 0.3411, 0.7743], ["Sc", 0.8534, 0.5887, 0.6036], ["O", 0.3728, 0.4003, 0.9272], ["O", 0.5136, 0.1655, 0.0086], ["O", 0.2588, 0.9721, 0.7494], ["O", 0.3353, 0.7955, 0.0905], ["O", 0.9222, 0.5028, 0.7414], ["Sc", 0.9048, 0.7007, 0.1278], ["B", 0.6137, 0.3909, 0.1984], ["O", 0.848, 0.2769, 0.6999], ["Sc", 0.7648, 0.4086, 0.8139], ["O", 0.9041, 0.3582, 0.9148], ["Sc", 0.1919, 0.7348, 0.9913], ["O", 0.3621, 0.0067, 0.9612], ["O", 0.6942, 0.0109, 0.3778], ["O", 0.6694, 0.4921, 0.228], ["O", 0.5781, 0.9092, 0.9921], ["Sc", 0.7048, 0.1139, 0.7096], ["O", 0.99, 0.8808, 0.76], ["O", 0.7991, 0.6235, 0.446], ["O", 0.9155, 0.8806, 0.1114], ["Sc", 0.732, 0.8864, 0.0479], ["B", 0.1747, 0.2338, 0.1325], ["O", 0.2802, 0.289, 0.1472], ["O", 0.6213, 0.4589, 0.7347], ["B", 0.1643, 0.5144, 0.996], ["O", 0.4126, 0.4994, 0.4763], ["O", 0.8477, 0.2126, 0.0623], ["O", 0.6603, 0.4276, 0.4978], ["O", 0.6513, 0.4202, 0.9521], ["Sc", 0.3415, 0.8241, 0.6848], ["B", 0.3022, 0.001, 0.516], ["Sc", 0.5145, 0.0318, 0.8904], ["B", 0.7456, 0.0016, 0.4771], ["B", 0.9874, 0.0089, 0.7438], ["B", 0.2679, 0.0809, 0.7078], ["O", 0.6607, 0.2802, 0.2062], ["O", 0.3129, 0.7229, 0.8563], ["O", 0.8683, 0.5313, 0.0752], ["Sc", 0.9633, 0.5317, 0.9115], ["B", 0.3857, 0.5067, 0.3748], ["O", 0.7332, 0.7316, 0.1126], ["O", 0.0751, 0.2672, 0.1886], ["Sc", 0.5186, 0.4321, 0.601], ["O", 0.7771, 0.5965, 0.8932], ["O", 0.003, 0.7025, 0.9804], ["O", 0.3528, 0.031, 0.4182], ["O", 0.4811, 0.867, 0.7989], ["O", 0.2403, 0.5669, 0.0674], ["B", 0.5513, 0.8781, 0.7023], ["Sc", 0.9807, 0.2718, 0.3416], ["O", 0.6134, 0.2335, 0.6146], ["O", 0.5355, 0.6363, 0.9717], ["O", 0.1853, 0.1355, 0.0607], ["Sc", 0.9447, 0.3735, 0.1045], ["O", 0.9368, 0.0886, 0.3138], ["O", 0.9434, 0.7525, 0.2821], ["Sc", 0.3723, 0.1255, 0.0946], ["Sc", 0.4499, 0.7912, 0.9573], ["O", 0.304, 0.8805, 0.283], ["O", 0.7116, 0.1985, 0.8648], ["O", 0.3916, 0.5077, 0.7285], ["O", 0.7986, 0.8054, 0.8856], ["O", 0.7396, 0.0564, 0.1319]]}, "run_times": ["r²SCAN and HSE06 on the channel's crystal in our DFT code (8 atoms): 8 s on 16 vCPUs (Intel Xeon).", "melt, quench and vibrations of the glass with PET-MAD, 6 runs (115 atoms): 2,569 to 2,787 s each on 4 vCPUs (AMD EPYC).", "r²SCAN relaxation of the glass in our DFT code, 6 runs (115 atoms): 345 to 690 s each on 16 vCPUs (Intel Xeon).", "levels of the glass in our DFT code, once with HSE06 and twice with dielectric-dependent PBE0, 6 runs (115 atoms): 360 to 663 s each on 16 vCPUs (Intel Xeon).", "melt and quench of the insulator on the channel with PET-MAD, 10 runs (280 atoms): 1,149 to 1,436 s each on 16 vCPUs (AMD EPYC).", "r²SCAN relaxation of the stack in our DFT code, 10 runs (376 atoms): 237 to 563 s each on 16 vCPUs (Intel Xeon)."]}